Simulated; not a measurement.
{"formula": "BaCoSb2", "space_group": "Cmcm", "property": "magnetic ground state among collinear orders", "method": {"name": "r²SCAN+rVV10", "program": "dft", "known_error": "On metals of V to Ni other than oxides and halides in our tests, it told rightly whether a magnet has a net moment or is an antiferromagnet in 82 of 96, made strong magnets' net moments 14% too large on average, and gave moments to 13 of 22 that have no magnetic order. Its competing phases and elements may have used any of our builds. Put on one zero, their energies agreed within 0.13 meV per atom in nine of ten, but about one magnetic run in fifty ended in another state."}, "notes": ["The moments are spins alone, and a site's is that within a sphere whose radius is about 0.4 of its atom's shortest bond.", "The values with spin–orbit coupling rest on a further run, with no atom moved and the spins started along c. All the others leave it out.", "r²SCAN puts the magnetic metals Cr, Fe and Co too low in energy beside many of their compounds, so one that has been made can seem unstable, most of all where that element is among its competing phases.", "Plain r²SCAN's moments in the antiferromagnetic metals that we tested were about right where the measured ones are large, but 1 to 2 μB too high where those are about 2 μB or less. Plain r²SCAN also gives moments, small or large, to many metals that have no magnetic order."], "caution": "Some of these results are doubtful; see the notes after them.", "structure": {"cell": {"a": 4.806, "b": 18.06, "c": 4.795}, "sites": [["Ba", "4c", 0, 0.1057, 0.25], ["Co", "4c", 0, 0.3113, 0.25], ["Sb", "4c", 0, 0.4494, 0.25], ["Sb", "4c", 0, 0.7498, 0.25]], "relaxed_in": "r²SCAN+rVV10", "starting_structure": "a calculated one from the Open Quantum Materials Database"}, "values": {"magnetic_order": "antiferromagnetic", "kind_of_order_is_decided_in_this_method": true, "net_moment_μB_per_formula_unit": 0.0, "site_moments_μB": {"Co": [1.21, -1.21]}, "with_spin_orbit": {"sizes_of_spin_moments_μB": {"Co": 1.2}}, "without_it_on_the_same_k_points": {"sizes_of_spin_moments_μB": {"Co": 1.2}}, "list_of_orders": [{"order": "the ground state's order (spins opposed in half of the Co–Co pairs at 4.01 Å, all at 4.78 Å, all at 4.81 Å and half at 7.25 Å)", "energy_meV_per_magnetic_atom": -29}, {"order": "spins opposed in half of the Co–Co pairs at 4.01 Å, none at 4.78 Å, all at 4.81 Å and none at 7.25 Å", "energy_meV_per_magnetic_atom": -25}, {"order": "spins opposed in half of the Co–Co pairs at 4.01 Å, none at 4.78 Å, all at 4.81 Å and all at 7.25 Å (0.9 μB on Co)", "energy_meV_per_magnetic_atom": -6.3}, {"order": "spins opposed in all of the Co–Co pairs at 4.01 Å, none at 4.78 Å, none at 4.81 Å and all at 7.25 Å", "energy_meV_per_magnetic_atom": -3.9}, {"order": "parallel spins (0.8 μB on Co)", "energy_meV_per_magnetic_atom": 0}]}, "ground_state": {"method": "r²SCAN+rVV10", "program": "dft", "energy_above_hull_meV_per_atom": 110}, "notes_on_the_results": {"notes": ["By their coarse meshes of k-points, the list's energies can be several meV off.", "Spins are opposed in half of the Co–Co pairs at 4.05 Å and in all at 4.80 Å. The spins form alternating (111) layers, 3.3 Å apart.", "This is the lowest state found from nine collinear starts. The list's distances and energies, per Co, are from rougher runs with fewer k-points, on the structure relaxed from parallel spins. With the two compared states relaxed and with the full k-points, this state lies 38 meV per Co below parallel spins. The list leaves out further states, from −1.9 up.", "In its magnetic order, a distortion strains the crystal by up to 0.5% and shifts atoms by up to 0.02 Å, which is averaged out in the structure that is given."]}}